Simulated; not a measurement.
{"property": "XPS core-level shifts at a defect", "host": "bulk 2H-WS₂", "formula": "WS2", "space_group": "P6_3/mmc", "defect": "C on a site of S next to a vacancy of S", "symbol": "C_S–v_S(0)", "charge": 0, "series": ["Core-level shifts of C in bulk 2H-WS₂", "Core-level shifts of the host's atoms around a guest on a site of S next to a vacancy of S in bulk 2H-WS₂"], "method": "Every value is calculated by DFT, and not measured, in the plane-wave PAW program VASP 6.6.1. The cell has 120 sites, on the measured lattice (Schutte et al., Journal of Solid State Chemistry, 1987, doi:10.1016/0022-4596(87)90057-0), with one mean-value k-point, a cutoff of 410 eV and the PAW files C, S_GW and W_sv. The start is the lowest state of this charge in an earlier search of many sites, shapes and spins, in r²SCAN and HSE06. Its relaxation is in the meta-GGA r²SCAN, as a closed shell. That state's bonds, charges and core levels are used to choose at most three atoms, within 5.5 Å of the defect. On that structure, r²SCAN, the screened hybrid HSE06 and the GGA PBEsol give each one's binding energy as the difference of two total energies (ΔSCF), without and with a whole core hole. Its electron leaves the cell, the valence electrons relax, and the atoms and the other core electrons are held. The hole has no spin, and there is no spin–orbit coupling. Such an energy holds a constant of the PAW file, so only its shift is given, from a reference in the same supercell. Our own code aligns each cell with the perfect one by its far atoms' core levels, and takes out the potential of a charged defect's images, as Kumagai and Oba's point charges (Phys. Rev. B 89, 195205) in the crystal's calculated static permittivity. Bader charges are from critic2, with the smooth valence density summed in the whole density's basins, so they can differ from all-electron ones. The warm-ups start from neutral atoms' density, which in a charged cell draws a harmless warning from VASP's mixer (BRMIX).", "definitions": "A positive shift is to a higher binding energy. It's that between two peaks of one sample, with one Fermi level, in the limit of few defects. A defect that moves the Fermi level also moves all the peaks together, which isn't counted. A charged defect's own potential is counted, with no screening by free carriers or by a nearby defect of the other sign. The initial-state part is from the Kohn–Sham core level in the ground state, and the screening part is the rest, which is negative where the electrons screen the hole better than at the reference. The final state is the one that an SCF with a closed shell reached, and there are no satellites, widths or intensities. Few atoms lie beside a dilute defect, so a shift doesn't show that its peak could be seen. A small v is a vacancy.", "lab_check": "This method missed its lab check, whose mark was a mean miss of 25%. On 36 shifts of a host's atom with one or two known bonds changed, r²SCAN's mean miss was 0.63 eV, or 56% of the measured shifts' mean size (59% in HSE06 and 52% in PBEsol). Of the 34 that were measured at 0.3 eV or more, it gave 33 the right sign and 1 almost no shift, but it gave the smaller shift of Si–H in silicon the wrong sign. All are lines of O, C, Si, Ge or As, so no metal's line was checked, and none was measured at a lone defect in a bulk crystal. They are of the same bond at a surface, at an interface or in a film, where its strain, screening and charge differ. Our shift was too large in 13 of the 14 where our defect was charged (mostly O–H), and too small in 15 of the 22 where it was neutral. On 6 shifts between two forms of a guest, mostly in heavily doped or implanted samples, r²SCAN's mean miss was 2.55 eV (89%), with every sign right. Most of that miss is from two shifts in SiO₂ between forms of opposite charge, which it made about 2.5 times too large.", "known_error": "In our tests in r²SCAN, a cell about twice as large moved 35 shifts at 16 charged defects by a mean 0.02 eV (1.5% of their mean size) and at most 0.08, and 12 shifts at 6 neutral ones by a mean 0.04 eV (6%) and at most 0.15, at a deep defect in silicon. A cutoff of 600 eV with harder PAW files for the light elements moved 20 shifts by a mean 0.01 eV (0.7%). Like atoms' core levels in the perfect cells differ by up to 0.04 eV, and mostly by under 0.01, so a shift of under 0.1 eV means little. Searching 61 defects again, with three times the random moves, found a lower state at 7 of their 183 stable charges (4%).", "notes": ["In our tests on a few gas molecules, the frozen core of this PAW file for S made S 2p shifts about 6% larger than all-electron ΔSCF's in PySCF."], "lines": [{"line": "C 1s", "atom": "C1", "which": "the defect's own C", "neighbours_in_r²SCAN": "3 W at 1.97 Å", "Bader_charge_in_r²SCAN_e": -1.24, "against": "the line of C_S(-2) in the same crystal", "shift_eV": {"r²SCAN": 2.08, "HSE06": 2.2, "PBEsol": 1.92}, "agreement_between_methods": "The three methods agree on the sign. They span 0.28 eV, or 14% of their mean size.", "parts_in_r²SCAN_eV": {"initial_state": 1.74, "screening": 0.34}, "alignment_and_images_included_in_r²SCAN_eV": 0.48, "reference_sites_in_r²SCAN": [{"neighbours": "3 W at 2.03 Å", "Bader_charge_e": -1.1}]}, {"line": "W 4f", "atom": "W4", "which": "the W whose bonds the defect changes most, or one of several such, which is on or near a site of its own, 2.0 Å from the nearest part of the defect", "neighbours_in_r²SCAN": "1 C at 1.97 Å and 4 S at 2.37 to 2.39 Å", "Bader_charge_in_r²SCAN_e": 1.41, "against": "the line of W in the perfect crystal", "shift_eV": {"r²SCAN": -0.16, "HSE06": -0.13, "PBEsol": -0.18}, "agreement_between_methods": "The three methods agree on the sign. They span 0.05 eV, or 32% of their mean size.", "parts_in_r²SCAN_eV": {"initial_state": -0.11, "screening": -0.05}, "alignment_and_images_included_in_r²SCAN_eV": -0.15, "reference_sites_in_r²SCAN": [{"neighbours": "6 S at 2.40 Å", "Bader_charge_e": 1.38}]}, {"line": "S 2p", "atom": "S12", "which": "of the S at and around the defect, the one with the largest initial-state shift, which is on or near a site of its own, 3.2 Å from the nearest part of the defect", "neighbours_in_r²SCAN": "3 W at 2.37 to 2.42 Å", "Bader_charge_in_r²SCAN_e": -0.68, "against": "the line of S in the perfect crystal", "shift_eV": {"r²SCAN": 0.07, "HSE06": 0.07, "PBEsol": 0.06}, "agreement_between_methods": "The three methods agree that it's within 0.1 eV of zero. They span 0.01 eV.", "parts_in_r²SCAN_eV": {"initial_state": 0.08, "screening": -0.01}, "alignment_and_images_included_in_r²SCAN_eV": -0.15, "reference_sites_in_r²SCAN": [{"neighbours": "3 W at 2.40 Å", "Bader_charge_e": -0.69}]}], "structure_in_r²SCAN": {"shape": "One C lies 0.83 Å from a 3-fold site of S, with 3 W at 1.97 Å. A 3-fold site of S is empty, 2.30 Å from the C.", "largest_force_eV_per_Å": 0.03, "triplet_above_the_closed_shell_at_this_structure_and_k_point_eV": 0.96, "nearest_and_most_shifted_atoms": {"columns": "atom, x, y and z (Å from the defect's middle), Bader charge (e), and initial-state shift (eV; C 1s, S 2p and W 4f) from its own site in the perfect crystal, or for one of the defect's own atoms from its reference", "rows": ["C1 0.004 -0.001 1.152 -1.24 +1.74", "W2 1.584 -0.915 0.421 +1.42 -0.11", "W3 -1.579 -0.915 0.424 +1.41 -0.11", "W4 0.002 1.826 0.419 +1.41 -0.11", "S5 -3.119 0.003 -1.157 -0.71 +0.00", "S6 -1.564 2.701 -1.159 -0.71 -0.01", "S7 -1.555 -2.708 -1.156 -0.71 +0.00", "S8 1.566 2.700 -1.161 -0.71 +0.00", "S9 3.124 0.003 -1.160 -0.72 +0.00", "S10 1.560 -2.709 -1.158 -0.72 +0.00", "S11 1.545 2.712 1.987 -0.67 +0.08", "S12 3.124 -0.021 1.988 -0.68 +0.08", "S13 -3.117 -0.021 1.991 -0.68 +0.08", "S14 -1.538 2.714 1.988 -0.68 +0.08", "S15 -1.575 -2.693 1.991 -0.68 +0.08", "S16 1.583 -2.694 1.989 -0.67 +0.08"]}, "references": {"C_S(-2)": "One C lies 0.49 Å from a 3-fold site of S, with 3 W at 2.03 Å."}, "primitive_cell_Å": ["3.1530 0.0000 0.0000", "-1.5765 2.7306 0.0000", "0.0000 0.0000 12.3230"], "supercell_matrix": [[0, -4, 0], [1, 0, 1], [-5, -3, 0]], "nearest_image_Å": 12.6}, "run_times": ["r²SCAN relaxation in VASP, with core levels and a triplet's single point, 2 runs (119 to 120 atoms): 471 to 663 s each on 16 vCPUs (AMD EPYC).", "r²SCAN relaxation of the perfect cell in VASP, with core levels (120 atoms): 314 s on 16 vCPUs (AMD EPYC).", "r²SCAN single point in VASP, and its Bader charges in critic2, 3 runs (119 to 120 atoms): 227 to 283 s each on 16 vCPUs (AMD EPYC).", "r²SCAN single points without a core hole and with each, in VASP, from a semilocal warm-up, 4 runs (119 to 120 atoms): 238 to 905 s each on 16 vCPUs (AMD EPYC, Intel Xeon).", "HSE06 single point without a core hole, in VASP, from a semilocal warm-up, 3 runs (119 to 120 atoms): 916 to 1,597 s each on 16 vCPUs (AMD EPYC, Intel Xeon).", "HSE06 single point with a core hole, in VASP, from a semilocal warm-up, 6 runs (119 to 120 atoms): 984 to 2,239 s each on 16 vCPUs (AMD EPYC, Intel Xeon).", "PBEsol single points without a core hole and with each, in VASP, from a semilocal warm-up, 4 runs (119 to 120 atoms): 229 to 450 s each on 16 vCPUs (AMD EPYC, Intel Xeon).", "PBEsol single point without a core hole, in VASP, from a semilocal warm-up (120 atoms): 103 s on 16 vCPUs (AMD EPYC)."]}